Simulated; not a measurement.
{"formula": "YTaO4", "space_group": "I4_1/a", "property": "Seebeck coefficient against doping and temperature", "of": {"carriers": "electrons"}, "method": {"name": "Boltzmann equation at a constant relaxation time, on r²SCAN's bands with spin–orbit coupling", "program": "The DFT code and BoltzTraP2 26.3.1", "known_error": "In our only tests with gaps over 1 eV in r²SCAN, on three oxides and TiCoSb, whose gaps reach 2.2 eV, it fell short of all 14 measured coefficients, typically by a third."}, "notes": ["BoltzTraP2 interpolated the bands from 231 k-points that symmetry leaves distinct, and misses further points near the edges by about 1 meV.", "Each mass is that of one parabolic band with as many electrons and the same conductivity or Seebeck coefficient.", "The values without an axis are for grains of all orientations side by side.", "While one sign of carrier conducts, the coefficient depends on how the relaxation time changes with energy, and not on its length. The second set of values has scattering in proportion to the density of states, which in doped crystals missed measurements by more, nearly always falling short, and sometimes had the wrong sign.", "Doping only moves the Fermi level in the static crystal's bands, which is crude at 10²¹ per cm³. Phonon drag and polarons are left out, and whether the crystal can be so doped or so heated isn't calculated.", "The remaining notes are on the crystal's structure and ground state.", "In a wide-gap oxide of Ti, V, Nb, Ta, Mo or W, the gap in r²SCAN is typically 0 to 15% below the measured edge of absorption, by our tests."], "caution": "Some of these results are doubtful; see the notes after them.", "structure": {"origin_choice": 2, "cell": {"a": 5.198, "c": 10.96}, "sites": [["Y", "4a", 0, 0.25, 0.125], ["Ta", "4b", 0, 0.25, 0.625], ["O", "16f", 0.1793, 0.0015, 0.7156]], "relaxed_in": "r²SCAN", "starting_structure": "a guess, made by putting other elements into another crystal's structure, and relaxing or resizing it with learned potentials"}, "values": {"net_doping_per_cm3": [1e+18, 1e+19, 1e+20, 1e+21], "seebeck_coefficient_microvolt_per_K": {"300 K": [-725, -527, -329, -135], "600 K": [-784, -585, -387, -188], "900 K": [-814, -615, -417, -218]}, "seebeck_coefficient_with_scattering_by_density_of_states_microvolt_per_K": {"300 K": [-724, -525, -327, -130], "600 K": [-767, -568, -370, -167], "900 K": [-790, -591, -392, -191]}, "seebeck_coefficient_by_axis_microvolt_per_K": {"a": {"300 K": [-726, -527, -329, -135], "600 K": [-784, -585, -387, -189], "900 K": [-813, -615, -416, -217]}, "c": {"300 K": [-716, -518, -319, -118], "600 K": [-773, -575, -377, -181], "900 K": [-832, -634, -436, -245]}}, "conductivity_over_relaxation_time_1e18_per_ohm_m_s": {"300 K": [0.01, 0.1, 1.0, 10], "600 K": [0.0097, 0.097, 0.96, 9.4], "900 K": [0.0084, 0.084, 0.84, 8.0]}, "conductivity_over_relaxation_time_by_axis_1e18_per_ohm_m_s": {"a": {"300 K": [0.015, 0.15, 1.5, 15], "600 K": [0.014, 0.14, 1.4, 14], "900 K": [0.012, 0.12, 1.2, 12]}, "c": {"300 K": [0.0011, 0.011, 0.1, 0.98], "600 K": [0.00089, 0.0089, 0.089, 0.83], "900 K": [0.00078, 0.0078, 0.078, 0.74]}}, "fermi_level_above_the_conduction_band_bottom_eV": {"300 K": [-0.17, -0.11, -0.04, 0.04], "600 K": [-0.37, -0.25, -0.13, 0.01], "900 K": [-0.59, -0.41, -0.23, -0.04]}, "conductivity_mass_in_electron_masses": {"300 K": [2.7, 2.7, 2.7, 2.8], "600 K": [2.9, 2.9, 2.9, 3.0], "900 K": [3.4, 3.4, 3.4, 3.5]}, "seebeck_mass_in_electron_masses": {"300 K": [6.0, 6.0, 5.9, 5.3], "600 K": [4.7, 4.7, 4.7, 4.3], "900 K": [4.0, 4.0, 4.0, 3.7]}, "highest_power_factor_over_relaxation_time_1e10_W_per_m_K2_s": {"300 K": 19, "600 K": 33, "900 K": 38}, "doping_at_that_power_factor_per_cm3": {"300 K": 7e+20, "600 K": 1e+21, "900 K": 1e+21}, "seebeck_coefficient_at_that_power_factor_microvolt_per_K": {"300 K": -169, "600 K": -188, "900 K": -218}, "gap_of_these_bands_eV": 4.95}, "ground_state": {"method": "r²SCAN", "program": "dft", "energy_above_hull_meV_per_atom": 15, "magnetic_order": "none"}, "notes_on_the_results": {"notes": ["The bands have a gap of 4.95 eV, against a gap of 4.97 eV without spin–orbit coupling.", "Within 0.3 eV of their bottom, the conduction bands have minima at a point near k = (0.42, 0.54, 0) (one valley) and at the zone-boundary point k = (0, 0, 1) (one valley, 0.28 eV higher). Here k is in the reciprocal axes of the conventional cell. Valleys with a barrier of under 15 meV between them count as one.", "The highest power factor is sought among the dopings of 10¹⁷ to 10²¹ per cm³ that give the coefficient the carriers' own sign, and leave the Fermi level within 0.5 eV of the gap. At 600 and 900 K it is still rising at one of those limits.", "The remaining notes are on the crystal's structure and ground state.", "The crystal lies 15 meV per atom above another structure of this formula, a measured one (COD 1535553) in space group P2/c."]}, "run_times": {"this_property": ["r²SCAN+SOC single point with band energies, 3 runs (12 atoms, 75 k-points): from 9 s (bands at 27 k-points) to 25 s (bands at 205 k-points) on 16 vCPUs, summing to 44 s.", "BoltzTraP2, band interpolation and Boltzmann transport (12 atoms, 12 bands, 231 irreducible k-points): 7 s on 4 vCPUs (AMD EPYC).", "BoltzTraP2, band interpolation and search for valleys (12 atoms, 12 bands, 231 irreducible k-points): 3 s on 4 vCPUs (AMD EPYC).", "Together these used 12 vCPU-minutes."]}}